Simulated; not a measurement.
{"formula": "HfSbSe4", "space_group": "C2/m", "property": "orbital make-up of the electronic states", "method": {"name": "r²SCAN+rVV10, with Löwdin's projections of the states", "program": "our DFT code", "known_error": "In our tests on 61 crystals, our DFT code and VASP agreed within 0.05 eV on a centre and 1 point on a share nine times in ten, but another choice of orbitals often changes a share by 10 to 60% of itself, and typically moves a centre by 0.1 eV, or by 0.3 for an early metal's d and 0.7 for a metal's p."}, "notes": ["Our DFT code projects the states on free atoms' orbitals, made orthogonal by Löwdin's method, and our own script averages over energy, so counts and shares are approximate.", "A shell's centre is the mean energy of the middle 80% of its filled states, over all its element's atoms, and its marks are the means around their 10% and 90% points. Its count includes its share of the bonds, so a formally empty shell has one too.", "Energies are from the Fermi level, and states are counted down to −17 eV. A shell may have gaps between its marks, so its centre is a mean and needn't be a level. Weight in a distant band can pull a mark far out, and the centre too.", "Densities of states are of both spins, and are converged to about 5%, except beside narrow peaks and in dips. Those at the Fermi level are averaged over about 0.1 eV, so beside a steep edge they take in its tail.", "The rest of the states lies in shells that aren't named, such as most elements' outer s, or in no orbital, as between the atoms. Most metals' empty p shells aren't projected on, so their neighbours' counts and shares take in part of that weight.", "These states are calculated without spin–orbit coupling, which would split Hf 5d, Sb 5p and Se 4p."], "values": {"filled_shells": {"Hf 5d": {"electrons_per_atom": 2.6, "centre_eV": null, "lower_mark_eV": null, "upper_mark_eV": -1.1}, "Sb 5s": {"electrons_per_atom": 1.7, "centre_eV": -9.16, "lower_mark_eV": -14.1, "upper_mark_eV": -2.3}, "Sb 5p": {"electrons_per_atom": 2.5, "centre_eV": null, "lower_mark_eV": null, "upper_mark_eV": -2.5}, "Se 4p": {"electrons_per_atom": 4.5, "centre_eV": -2.56, "lower_mark_eV": -4.9, "upper_mark_eV": -0.9}}, "states_at_the_fermi_level_per_eV_per_atom": 0.33, "mean_states_per_eV_per_atom_in_ranges_from_the_fermi_level": {"−1.5 to 0 eV": 0.6, "−0.3 to 0 eV": 0.29, "0 to 0.3 eV": 0.32, "0 to 1.5 eV": 0.12}, "shares_at_the_fermi_level_percent": {"Se 4p": 59, "Sb 5s": 19, "Hf 5d": 18, "Sb 5p": 2, "the rest": 2}, "states_at_the_fermi_level_per_eV_per_atom_of_its_element": {"Hf 5d": 0.36, "Sb 5s": 0.37, "Sb 5p": 0.041, "Se 4p": 0.29}}, "structure": {"cell": {"a": 14.077, "b": 3.78, "c": 6.751, "beta": 118.44}, "sites": [["Hf", "2a", 0, 0, 0], ["Sb", "2d", 0, 0.5, 0.5], ["Se", "4i", 0.129, 0, 0.448], ["Se", "4i", 0.3752, 0, 0.0382]], "relaxed_in": "r²SCAN+rVV10", "starting_structure": "a calculated one from the Alexandria database"}, "ground_state": {"method": "r²SCAN+rVV10", "program": "our DFT code", "energy_above_hull_meV_per_atom": 48, "magnetic_order": "none"}, "notes_on_the_results": {"notes": ["Part of Hf 5d lies far down, among the s bands, which pull its lower mark down to −11.1 eV, and can pull its centre too, which comes out at −3.46 eV, so neither is given as a value.", "Part of Sb 5p lies far down, among the s bands, which pull its lower mark down to −13.0 eV, and can pull its centre too, which comes out at −5.17 eV, so neither is given as a value.", "Within 1.5 eV of the Fermi level the density of states, per eV and atom and averaged over about 0.1 eV, is highest (1.03) at −1.35 eV. Unaveraged, it is under 0.002, as in a gap or a very light band, from about +1.12 to +1.37 eV."]}, "run_times": {"this_property": ["Our DFT code, r²SCAN+rVV10 single point with density of states (6 atoms, 600 k-points, 3,564-point k-mesh for the density of states): 98 s on 16 vCPUs (Intel Xeon)."]}}